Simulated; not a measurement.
{"formula": "Ba12Rh2Ag5", "space_group": "C2/m", "property": "Bader charges", "method": {"name": "r²SCAN, with Bader's analysis of the density", "program": "our DFT code", "known_error": "In our tests on over 100 crystals, our DFT code's and VASP's mean charges of an element differed by 0.01 e in the median, and by about 0.3 e at most, in perchlorates, where our DFT code's match a calculation with all the electrons."}, "notes": ["Sites are numbered by element in the order of the structure's list, and are given only where an element's atoms differ by 0.05 e or more.", "A Bader charge is not an oxidation state: in a salt it's usually smaller, and in an alloy it also counts how the atoms share the space.", "Our own script averages the atoms' charges, and gives any maximum of the density on a bond between two like atoms of a non-metal or metalloid to those atoms.", "Electrons between the atoms, as in an electride, count as an atom's unless the density has a maximum there."], "values": {"mean_charges_e": {"Ba": 0.96, "Rh": -1.8, "Ag": -1.58}, "charges_of_unlike_sites_e": {"Ba1": 0.9, "Ba2": 0.95, "Ba3": 1.01, "Ba4": 0.95, "Ag1": -1.6, "Ag2": -1.6, "Ag3": -1.55}, "mean_basin_volumes_Å3": {"Ba": 40.2, "Rh": 40.1, "Ag": 56.2}}, "structure": {"cell": {"a": 18.757, "b": 8.847, "c": 10.587, "beta": 106.31}, "sites": [["Ba", "4i", 0.0055, 0, 0.8108], ["Ba", "4i", 0.4993, 0, 0.2068], ["Ba", "8j", 0.1496, 0.2475, 0.5687], ["Ba", "8j", 0.1659, 0.2608, 0.0901], ["Rh", "4g", 0, 0.256, 0], ["Ag", "2c", 0, 0, 0.5], ["Ag", "4i", 0.3018, 0, 0.6409], ["Ag", "4i", 0.3095, 0, 0.1636]], "relaxed_in": "r²SCAN", "starting_structure": "a calculated one from the Alexandria database"}, "ground_state": {"method": "r²SCAN", "program": "our DFT code", "energy_above_hull_meV_per_atom": 44, "magnetic_order": "none"}, "run_times": {"this_property": ["Our DFT code, r²SCAN single point with Bader charges (19 atoms, 120 k-points): 36 s on 16 vCPUs (AMD EPYC)."]}}